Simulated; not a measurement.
{"title": "Selective deposition: a molecule's loss from a full layer of iPrOH [isopropanol] on bare Ru(0001), by H₂ [hydrogen]", "notation": "A star marks what is bound to the surface. Where an atom or a bond is called the face's, it may be the layer's.", "scope": "Only a few sorts of loss were searched, and “the by-product” is whatever leaves the layer. The co-reactant has to react within the layer. Any that splits elsewhere on the metal and diffuses in is left out. No other isomer of what leaves was searched.", "series": [{"series": "Selective deposition: a molecule's loss from a layer of iPrOH [isopropanol] on each surface, by H₂ [hydrogen]", "what_changes": "the surface"}, {"series": "Selective deposition: a molecule's loss from a layer of each inhibitor on bare Ru(0001), by H₂ [hydrogen]", "what_changes": "the inhibitor"}, {"series": "Selective deposition: a molecule's loss from a layer of iPrOH [isopropanol] on bare Ru(0001), by each co-reactant", "what_changes": "the co-reactant"}], "method": {"slab": "The slab was cut from the bulk crystal, with 4 atomic layers. The lowest 2 are held at the bulk's places. Its pattern was then repeated in a wider cell. It carries a layer of C₃H₇O from iPrOH, held by O–Ru bonds (iPrOH → C₃H₇O* + ½ H₂), with 6 in the cell, or 3.8 per nm². Learned potentials proposed that packing, and it's full by our own criterion. For each sort of loss up to three molecules were tried, from the half that the potential finds better held (or the nearest pairs, for a disulfide), and the easiest is given. A weaker one may go sooner, and the last ones later. For this record DFT relaxed all but the 50 held atoms of the slab's 166 (Ru₁₀₀C₁₈H₄₂O₆), in a periodic cell of 13.49 by 13.49 Å at 120° (1.57 nm²) that is 27.5 Å high.", "dft": "Plane-wave PAW DFT, with a cutoff of 540 eV (around which the plane waves fade out), a 2×2 mesh of k-points shifted from Γ by 0.5 and 0.5 of a step, Gaussian smearing of 0.2 eV and a dipole correction. Each gas is one molecule in a box, at the same cutoff. Structures were converged on r²SCAN+rVV10's own forces, to 0.03 eV/Å unless a doubt says otherwise, by our optimiser, in which a learned potential only chooses the next point. Each energy is then a single point with a search for lower electronic states, magnetic ones included. The values in optB88-vdW, rev-vdW-DF2 and RPBE are such single points on r²SCAN+rVV10's structures, and not those methods' own minima or saddles. RPBE has no dispersion term, so can put a state that dispersion binds, as it does a large adsorbed molecule, far too high.", "search_for_poses": "The bound state is the lowest unreacted one that the searches for reactions met, so only places near the reacting sites were tried.", "search_for_reactions": "The sorts of reaction were chosen by rule, from the molecule's groups and the face's sites. Each was searched with the potential PET-MAD (PET-MAD-S 1.6, learned from r²SCAN without spin), with D3(BJ) added, from many docked starts at a few sites of each kind, by climbing from half-made bonds and by driving them. DFT followed the likeliest paths of the likeliest sorts, going by their tops and by how firmly their products are held. A product is its own path's, and a lower one may lie at another site. A saddle has a negative curvature in DFT, and was followed down on both sides. No barrier was searched for between the gas, the bound state and a path's own start. A lower path, or another reaction altogether, may exist.", "warnings": "The optimiser's points go through the program's interface for dynamics, which can warn of a trajectory's energy whenever the search jumps to an unrelated structure. A real change of electronic state at a given structure shows against its single point, and is then listed as a doubt.", "states": "All of these are r²SCAN+rVV10's, unless a key names another method. An atom's number is its place in the cell, and a bonded neighbour is any atom within about 1.3 times the sum of the covalent radii, which at a saddle can be a mere contact. Energies count from the surface before the step, with any arriving gas far away. An imaginary wavenumber is from DFT's curvature along a direction that the optimiser's model gave, so its size is a lower limit. Where a molecule has no bound empty level, its LUMO is a state of its box. A d band's centre is taken from 10 eV below the Fermi level to 5 eV above. The dipole is the whole cell's, and is positive where its positive end is on top. Lists of vibrations hold the other atoms still, and so can give a smaller imaginary one. Positions are those of the molecule and the atoms that hold it, with the vacuum along +z."}, "known_errors": ["This method's transition states missed our check against measurements: r²SCAN+rVV10 put 18 of 19, mostly of small molecules on silicon and metals, lower against the gas than experiments do, and was off by 0.38 eV on average (76% of their mean size, or 3.7 decades in a rate at 250 °C), and rev-vdW-DF2 by 0.30 eV (59%). A second check judged r²SCAN+rVV10's mean errors by pass marks that we fixed beforehand. Its measurements are mostly of small molecules, and its desorptions mostly of weakly bound ones, near 200 K. The 55 free-energy barriers to desorption from metals were 22% off, mostly too high, which passes, but is no better than guessing one value for all (rev-vdW-DF2 was 30% off, mostly too low, and misses). Without Au and Ag r²SCAN+rVV10's error is 32%, which would miss. The 31 on bare oxides and graphite were 18% off, which passes (rev-vdW-DF2 was 29% off, and misses). The 20 prefactors of desorption were 1.5 decades off, mostly too high, which only just passes, but is no better than guessing one value for all. The 16 free-energy barriers to a first reaction on metals were 26% off, mostly too low, which misses (rev-vdW-DF2 was 26% off, mostly too low, and misses). The 14 free-energy barriers to a layer's decomposition on metals were 51% off, mostly too high, which misses, and is no better than guessing one value for all (rev-vdW-DF2 was 50% off, and misses). The worst was four times too high, in a perfect layer that left its fragments no free site, and 3 more layers gave no value. The 10 chances that a precursor reacts at a collision were 4.2 decades off, too high in 8, which misses, and is no better than guessing one value for all (rev-vdW-DF2 was 4.0 decades off, too high in 8, and misses). About half of those references are our estimates from the dose that saturates a face, whereas the calculation is for its best site. The 12 chances that H₂ or CH₄ reacts at a collision with a metal were 1.6 decades off, too high in 12, which passes (rev-vdW-DF2 was 1.0 decades off, too high in 10, and passes). The 43 full layers' densities were 27% off, which misses. On metals the outcome was right for 42 of 43 molecules that react on heating, and 18 of 27 that leave whole, which misses. Another 5 of its slowest cases hadn't ended. No rate was checked for a precursor of Mo, Ru or Hf, on a native oxide, or for any precursor on a layer.", "Outside the rates, energies are electronic ones, extrapolated to no smearing, with no zero-point, thermal or entropy terms and no spin–orbit coupling. They hold for this slab and coverage, and the slab's size wasn't varied for this case.", "The layer is one small, perfect patch, and its neighbours' rearranging adds noise to every energy. A molecule beside a gap, a step or an earlier loss may go much sooner. One that has made further bonds to the face or to its neighbours, which this layer leaves out, may go much later.", "These are calculated steps on ideal slabs, and no forecast of whether or where a film grows, even where the methods agree. A rule that we built on such steps called 22 of 50 published cases of selective deposition rightly (44%), where always saying “no selectivity” gets 25."], "doubts": ["Some of these results are doubtful; see the notes after them."], "binding": {"value": {"quantity": "adsorption energy, which is negative where it binds. With its sign turned it's the barrier to desorption, if none lies in the way of adsorption"}, "held_by": "2 bonds between its H and the face's Ru", "shortest_distances_Å": {"its H to the face's Ru": 1.67}, "its_most_stretched_bond": "H–H, by 33%", "states": {"the surface alone": {"bonded_neighbours_Å": {"Ru79": "9 Ru at 2.54 to 2.75"}, "bader_charges_e": {"Ru79": -0.04}, "work_function_eV": 3.11, "d_band_centres_from_the_fermi_level_eV": {"Ru79": -1.76}, "dipole_e_Å": 1.77}, "the free molecule": {"bonded_neighbours_Å": {"H167": "H168 0.74", "H168": "H167 0.74"}, "bader_charges_e": {"H167": 0.0, "H168": 0.0}, "homo_lumo_gap_eV": {"r²SCAN+rVV10": 10.91}}, "the bound molecule": {"bonded_neighbours_Å": {"Ru79": "H168 1.67, H167 1.68, 9 Ru at 2.59 to 2.75", "H167": "H168 0.98, Ru79 1.68", "H168": "H167 0.98, Ru79 1.67"}, "bader_charges_e": {"Ru79": 0.01, "H167": -0.05, "H168": -0.06, "sum over the atoms from the gas": -0.11}, "work_function_eV": 3.07, "dipole_e_Å": 1.79}}, "vibrations": {"method": "r²SCAN+rVV10, harmonic, with imaginary wavenumbers written as negative", "moving_atoms": "H2", "zero_point_energy_less_the_reactants_eV": 0.07, "wavenumbers_per_cm": [2076, 1935, 679, 460, 304, 172]}, "positions_Å": "Ru79 -2.70 12.51 12.33; H167 -2.59 13.07 13.91; H168 -2.79 12.11 13.95"}, "reactions": [{"sort": "the group's replacement by the co-reactant", "equation": "C₃H₇O* + H₂ → iPrOH + H*", "reacting_bonds": {"where_the_path's_search_began": "at a Ru atom bonded to nine Ru, for the second molecule that was tried", "bonds_to_form": ["H168–O126"], "bonds_to_break": ["H167–H168"], "pairs_that_the_search_drew_together": ["H167–Ru79"], "bonds_free_to_break_or_stay": ["O126–Ru78", "O126–Ru98", "O126–Ru99"]}, "outcome": "One saddle was found on the path.", "doubts": ["Some of these results are doubtful; see the notes after them."], "values": [{"quantity": "barrier, from the bound molecule to the highest saddle"}, {"quantity": "energy of the highest saddle, from the reactants apart", "eV": {"optB88-vdW": 0.36, "rev-vdW-DF2": 0.29, "RPBE": 0.44}}, {"quantity": "reaction energy with all the products on the surface, from the reactants apart", "eV": {"r²SCAN+rVV10": -0.37, "optB88-vdW": -0.23, "rev-vdW-DF2": -0.27, "RPBE": -0.23}, "agreement": "The slab's 3 methods with dispersion agree on the sign, and span 0.14 eV, or 38% of r²SCAN+rVV10's value. RPBE, without dispersion, has the same sign as r²SCAN+rVV10."}, {"quantity": "reaction energy with the by-product in the gas, from the reactants apart", "eV": {"r²SCAN+rVV10": 0.38, "optB88-vdW": 0.52, "rev-vdW-DF2": 0.3, "RPBE": -0.91}, "agreement": "The slab's 3 methods with dispersion agree on the sign, and span 0.22 eV, or 58% of r²SCAN+rVV10's value. RPBE, without dispersion, has the opposite sign to r²SCAN+rVV10."}, {"quantity": "desorption energy of the by-product, which includes the surface's relaxation afterwards, with no barrier searched for"}], "states": [{"state": "the path's start", "is": "a minimum", "energy_eV": -0.45, "lengths_Å": {"H168–O126": 3.02, "H167–H168": 0.98, "H167–Ru79": 1.68, "O126–Ru78": 2.19, "O126–Ru98": 2.18, "O126–Ru99": 2.16}, "bonded_neighbours_Å": {"Ru78": "O126 2.19, 9 Ru at 2.57 to 2.72", "Ru79": "H168 1.67, H167 1.68, 9 Ru at 2.59 to 2.75", "Ru98": "O126 2.18, 9 Ru at 2.58 to 2.75", "Ru99": "O126 2.16, 9 Ru at 2.57 to 2.75", "O126": "C124 1.44, Ru99 2.16, Ru98 2.18, Ru78 2.19", "H167": "H168 0.98, Ru79 1.68", "H168": "H167 0.98, Ru79 1.67"}, "bader_charges_e": {"Ru78": 0.13, "Ru79": 0.01, "Ru98": 0.14, "Ru99": 0.15, "O126": -1.09, "H167": -0.05, "H168": -0.06, "sum over the atoms from the gas": -0.11}, "work_function_eV": 3.07, "dipole_e_Å": 1.79, "other_bonds_since_the_reactants": "Ru79–H168 formed"}, {"state": "the saddle", "is": "a saddle", "lengths_Å": {"H168–O126": 1.35, "H167–H168": 0.96, "H167–Ru79": 1.74, "O126–Ru78": 2.26, "O126–Ru98": 3.13, "O126–Ru99": 2.23}, "angles_deg": {"H167–H168–O126": 176, "Ru78–O126–H168": 91, "Ru98–O126–H168": 140, "Ru99–O126–H168": 94}, "imaginary_wavenumber_per_cm": 853, "bonded_neighbours_Å": {"Ru78": "O126 2.26, 9 Ru at 2.59 to 2.73", "Ru79": "H167 1.74, H168 1.98, 9 Ru at 2.55 to 2.76", "Ru98": "9 Ru at 2.55 to 2.71", "Ru99": "O126 2.23, 9 Ru at 2.58 to 2.76", "O126": "C124 1.43, Ru99 2.23, Ru78 2.26", "H167": "H168 0.96, Ru79 1.74", "H168": "H167 0.96, Ru79 1.98"}, "bader_charges_e": {"Ru78": 0.12, "Ru79": 0.06, "Ru98": -0.02, "Ru99": 0.14, "O126": -1.1, "H167": -0.27, "H168": 0.34}, "work_function_eV": 3.14, "dipole_e_Å": 1.74}, {"state": "the path's end", "is": "a minimum", "energy_eV": -0.37, "lengths_Å": {"H168–O126": 0.99, "H167–H168": 1.65, "H167–Ru79": 1.66, "O126–Ru78": 3.57, "O126–Ru98": 3.77, "O126–Ru99": 2.26}, "bonded_neighbours_Å": {"Ru78": "9 Ru at 2.53 to 2.75", "Ru79": "H167 1.66, 9 Ru at 2.56 to 2.74", "Ru98": "9 Ru at 2.54 to 2.73", "Ru99": "O126 2.26, 9 Ru at 2.57 to 2.75", "O126": "H168 0.99, C124 1.45, Ru99 2.26", "H167": "Ru79 1.66", "H168": "O126 0.99"}, "bader_charges_e": {"Ru78": -0.05, "Ru79": 0.03, "Ru98": -0.05, "Ru99": 0.13, "O126": -1.14, "H167": -0.29, "H168": 0.58}, "work_function_eV": 3.13, "dipole_e_Å": 1.75}, {"state": "the surface after the step", "is": "a minimum", "lengths_Å": {"H167–Ru79": 1.89}, "bonded_neighbours_Å": {"Ru78": "H167 1.89, 9 Ru at 2.59 to 2.73", "Ru79": "H167 1.89, 9 Ru at 2.56 to 2.73", "Ru98": "9 Ru at 2.53 to 2.75", "Ru99": "9 Ru at 2.55 to 2.72", "H167": "Ru79 1.89, Ru78 1.89, Ru83 1.90"}, "bader_charges_e": {"Ru78": 0.01, "Ru79": 0.03, "Ru98": -0.04, "Ru99": -0.06, "H167": -0.29}, "work_function_eV": 3.32, "dipole_e_Å": 1.59, "other_bonds_since_the_reactants": "Ru78–H167 and Ru83–H167 formed"}, {"state": "the leaving gas", "is": "a molecule of C₃H₈O", "lengths_Å": {"H168–O126": 0.96}, "bonded_neighbours_Å": {"O126": "H168 0.96, C124 1.43", "H168": "O126 0.96"}, "bader_charges_e": {"O126": -1.11, "H168": 0.55}, "homo_lumo_gap_eV": {"r²SCAN+rVV10": 6.31}}], "vibrations_at_its_top": {"method": "r²SCAN+rVV10, harmonic, with imaginary wavenumbers written as negative", "moving_atoms": "C3H9O", "zero_point_energy_less_the_reactants_eV": 0.08, "wavenumbers_per_cm": [3093, 3087, 3079, 3063, 3011, 3005, 2987, 1851, 1548, 1490, 1475, 1463, 1458, 1390, 1372, 1350, 1329, 1179, 1144, 1117, 1036, 937, 927, 918, 895, 826, 519, 470, 411, 387, 291, 243, 205, 181, 152, 101, 73, 47, -854]}, "positions_Å": {"the saddle": "Ru78 6.74 0.74 12.34; Ru79 4.04 0.82 12.28; Ru98 8.09 -1.55 12.27; Ru99 5.44 -1.55 12.33; C123 5.97 -1.97 15.91; C124 6.49 -0.63 15.42; C125 6.19 0.51 16.37; O126 5.90 -0.33 14.15; H127 6.42 -2.22 16.88; H128 4.88 -1.93 16.03; H129 6.21 -2.75 15.19; H130 7.57 -0.70 15.25; H131 5.12 0.55 16.60; H132 6.74 0.40 17.30; H133 6.47 1.47 15.91; H167 3.97 0.95 14.01; H168 4.75 0.38 14.07", "the surface after the step": "Ru78 6.76 0.76 12.34; Ru79 4.08 0.80 12.31; Ru83 5.41 3.13 12.33; Ru98 8.04 -1.52 12.29; Ru99 5.40 -1.58 12.31; H167 5.41 1.56 13.40"}, "notes_on_the_results": {"doubts": ["Off the path, the search met a minimum at -0.49 eV in r²SCAN+rVV10, in which the gas has already reacted (H167–H168 parted). So there may be an easier way, and no value counts from it."]}}], "notes_on_the_results": {"doubts": ["The layer is crowded, in that its weakest molecule gains 0.4 eV less than a lone one in r²SCAN+rVV10. Any one molecule's loss can relieve that, so a fast loss may only thin the layer.", "The bound molecule has a bond far longer than in the gas (H–H, by 33%), so it's only loosely called whole."]}, "run_times": ["r²SCAN+rVV10 relaxation, with the learned potential PET-MAD choosing the steps, 6 runs (156 to 168 atoms): 361 to 949 s each on 16 vCPUs (AMD EPYC, Intel Xeon).", "r²SCAN+rVV10 single point, with a search for lower electronic states, 9 runs (156 to 168 atoms): 1,777 to 5,731 s each on 16 vCPUs (AMD EPYC, Intel Xeon).", "r²SCAN+rVV10 relaxation of a molecule in the DFT code, with the learned potential PET-MAD choosing the steps, 2 runs (2 to 12 atoms): 13 to 121 s each on 8 vCPUs (AMD EPYC, Intel Xeon).", "r²SCAN+rVV10 single point of a molecule in the DFT code, with a search for lower electronic states, 2 runs (2 to 12 atoms): 18 to 32 s each on 8 vCPUs (AMD EPYC).", "search for the step's paths with the learned potential PET-MAD and D3(BJ) (168 atoms): 4,476 s on 32 vCPUs (Intel Xeon).", "r²SCAN+rVV10 search for saddles and their ends in the DFT code, with the learned potential PET-MAD choosing the steps (168 atoms): 6,806 s on 16 vCPUs (Intel Xeon).", "anneals by molecular dynamics, and relaxations with a learned potential, and not DFT (156 atoms): 53 s on one shared H100.", "rev-vdW-DF2 single point of a molecule in the DFT code, with a search for lower electronic states, 2 runs (2 to 12 atoms): 10 to 15 s each on 8 vCPUs (AMD EPYC).", "optB88-vdW single point of a molecule in the DFT code, with a search for lower electronic states, 2 runs (2 to 12 atoms): 10 to 15 s each on 8 vCPUs (AMD EPYC).", "RPBE single point of a molecule in the DFT code, with a search for lower electronic states, 2 runs (2 to 12 atoms): 6 to 8 s each on 8 vCPUs (AMD EPYC).", "rev-vdW-DF2 single point, with a search for lower electronic states, 2 runs (166 to 168 atoms): 2,026 to 2,761 s each on 16 vCPUs (Intel Xeon).", "optB88-vdW single point, with a search for lower electronic states, 2 runs (166 to 168 atoms): 1,239 to 2,160 s each on 16 vCPUs (AMD EPYC, Intel Xeon).", "RPBE single point, with a search for lower electronic states, 2 runs (166 to 168 atoms): 915 to 3,778 s each on 16 vCPUs (Intel Xeon).", "rev-vdW-DF2 single points on 4 structures in the DFT code, with a search for lower electronic states (168 atoms): 12,082 s on 16 vCPUs (Intel Xeon).", "optB88-vdW single points on 4 structures in the DFT code, with a search for lower electronic states (168 atoms): 6,153 s on 16 vCPUs (Intel Xeon).", "RPBE single points on 4 structures in the DFT code, with a search for lower electronic states (168 atoms): 4,614 s on 16 vCPUs (AMD EPYC).", "r²SCAN+rVV10 force constants by finite differences in the DFT code, 5 runs (156 to 168 atoms): 370 to 17,414 s each on 16 vCPUs (AMD EPYC, Intel Xeon).", "r²SCAN+rVV10 force constants by finite differences in the DFT code, 2 runs (2 to 12 atoms): 25 to 1,266 s each on 8 vCPUs (AMD EPYC, Intel Xeon)."]}